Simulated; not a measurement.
{"material": "Y₂C on 6H-SiC(0001)", "family": "contacts to silicon carbide", "design": {"semiconductor": "6H-SiC", "face": "(0001)", "contact": "Y2C"}, "name": "Y₂C on 6H-SiC(0001)", "semiconductor": "6H-SiC", "semiconductor_face": "(0001)", "contact": "Y2C", "contact_structure": "relaxed from COD 1531888", "contact_space_group": "R-3m", "spin": "none, so any magnetic order is left out", "terminating_element": null, "segregated_element": null, "method": "Periodic cells of alternating semiconductor and contact, each with two interfaces and its own orientation of the contact, which takes the strain. The learned potential PET-MAD chose each cell's endings and arrangement. Our DFT code then relaxed all but the semiconductor's middle in r²SCAN (PAW, 480 eV). A barrier joins r²SCAN's Fermi level to the bulk's HSE06 band edges through the electrostatic potential in that middle, with spin–orbit coupling in the valence edge. It is the named face's, and the interface energy is the mean of that face's and the opposite one's. The interface energy is against the bulk semiconductor and the strained contact, whose strain energy is the learned potential's, at the chemical potentials given, which are in the middle of any range that is left free, and against the pure element for any added atoms. That with no reservoir has each cell at the potentials that favour it least, of those that the two crystals allow. A relaxation has settled once its forces are under 0.12 eV/Å and the next step promises under 0.03 eV, or once they are under 0.35 eV/Å and two steps have gained under 0.03 eV.", "check_against_measurements": {"summary": "This method failed its comparison with measurements on such contacts. Against 8 published barriers of cleanly laid or reacted contacts on bare 6H-SiC, it was 0.39 eV off (root mean square), and 0.18 eV too high on average. Seven more, on oxygen-covered 3C-SiC, were 0.71 eV too low. Over all 15, the difference between two contacts was 0.51 eV off, which is worse than the 0.41 eV of predicting none, and had the right sign in only 12 of 23 pairs that differ by 0.2 eV or more. Most compounds, and interface energies, are unchecked. The calculated gaps are 0.11 to 0.14 eV under the measured ones in Hara's thesis (Kyoto University). So these values are this method's, and aren't known to be a real contact's.", "properties": {}}, "notes": ["with one cell, the barrier is that of the arrangement found, and another search could give a different one", "on this polar face the barrier is rough, as the potential's slope in the semiconductor's middle is followed in a straight line to the face", "every interface is clean and at 0 K; the search lets the outer 3 to 4 Å of each crystal mix, which for a reactive metal can take up most or all of the contact, as that may be only 11 Å thick", "the search is short and can miss the lowest arrangement, and the barriers have no image lowering or band bending", "the k-mesh is shifted to leave out the zone's centre, so states at a band's very edge aren't sampled; a negative barrier means that the Fermi level lies in the band, and its size is rough", "VASP supplied the band edges' small steps from the k-mesh to the true extrema, and the spin–orbit shift", "the search could add or remove outer atoms, so the element that meets the contact needn't be the one that usually ends this face"], "caution": "Some of these results are doubtful; see the notes after them.", "electron_barrier_eV": -0.26, "hole_barrier_eV": 3.16, "hse06_band_gap_eV": 2.91, "interface_energy_J_per_m2": 1.13, "interface_energy_with_no_reservoir_J_per_m2": 1.22, "values_are": "means over the cells", "cells_without_a_result": 0, "barrier_standard_error_eV": 0.27, "barrier_standard_error_is": "from the 0.27 eV by which such a contact's cells usually scatter", "chemical_potentials_against_the_elements_eV": {"Si": -0.36, "C": -0.36, "Y": -0.53}, "cells": [{"contact_face": "(0001)", "contact_strains_percent": [-1.8, -1.8], "area_angstrom2": 32.8, "formula": "C42Si32Y18", "electron_barrier_eV": -0.26, "hole_barrier_eV": 3.16, "interface_energy_J_per_m2": 1.13, "rough_electron_barrier_at_the_opposite_face_eV": 2.42, "depth_of_the_deepest_atom_whose_bonding_differs_from_the_bulks_angstrom": 5.2, "k_mesh": [6, 6, 1], "largest_force_eV_per_angstrom": 0.087, "relaxation_settled": true, "thickest_mixed_layer_angstrom": 0.0, "contact_atoms": 27, "contact_atoms_over_3.6_angstrom_from_the_semiconductors": 20, "structure_from_the_learned_potential": {"lattice_angstrom": [[6.153, 0.0, 0.0], [-3.077, 5.329, 0.0], [-0.554, 0.944, 38.769]], "species": ["Y", "Y", "Y", "C", "C", "C", "Y", "Y", "Y", "C", "C", "C", "C", "Si", "Si", "Si", "Si", "C", "C", "C", "C", "Si", "Si", "Si", "Si", "C", "C", "C", "C", "Si", "Si", "Si", "Si", "C", "C", "C", "C", "Si", "Si", "Si", "Si", "C", "C", "C", "C", "Si", "Si", "Si", "Si", "C", "C", "C", "C", "Si", "Si", "Si", "Si", "C", "C", "C", "C", "Si", "Si", "Si", "Si", "C", "C", "C", "Si", "Si", "Si", "Si", "C", "C", "Y", "Y", "Y", "C", "C", "C", "Y", "Y", "Y", "Y", "Y", "Y", "C", "C", "C", "Y", "Y", "Y"], "cartesian_positions_angstrom": [[5.102, 0.028, -15.229], [2.036, 1.75, -15.228], [-1.0, 3.563, -15.226], [3.068, 3.558, -14.056], [-0.007, 1.781, -13.897], [-0.006, 5.334, -13.897], [1.096, 3.52, -12.496], [4.091, 1.867, -12.493], [-2.13, 5.29, -12.495], [3.075, 3.551, -10.479], [1.554, 0.914, -10.377], [4.627, 0.858, -10.379], [-0.035, 3.554, -10.377], [-0.003, 1.776, -9.802], [1.538, 4.443, -9.772], [-1.538, 4.436, -9.773], [3.07, 1.774, -9.772], [-0.002, 1.776, -7.874], [-1.55, 4.445, -7.865], [1.538, 4.43, -7.865], [3.083, 1.782, -7.865], [3.075, -0.001, -7.252], [-1.534, 2.666, -7.245], [1.535, 2.657, -7.245], [6.146, 0.004, -7.245], [-0.003, 0.0, -5.341], [4.615, 2.666, -5.341], [3.075, -0.0, -5.346], [1.537, 2.662, -5.342], [1.537, 4.44, -4.727], [3.077, 1.776, -4.727], [-1.54, 4.442, -4.727], [-0.001, 1.776, -4.725], [1.538, 4.441, -2.831], [3.077, 1.776, -2.831], [-1.538, 4.441, -2.831], [0.0, 1.776, -2.831], [0.0, 3.553, -2.204], [1.538, 0.888, -2.204], [3.077, 3.553, -2.204], [4.615, 0.888, -2.204], [0.0, 3.553, -0.317], [1.538, 0.888, -0.317], [3.077, 3.553, -0.317], [4.615, 0.888, -0.317], [0.0, 0.0, 0.314], [4.615, 2.664, 0.314], [3.077, 0.0, 0.314], [1.538, 2.664, 0.314], [0.0, 0.0, 2.206], [4.615, 2.664, 2.206], [3.077, 0.0, 2.206], [1.538, 2.664, 2.206], [0.0, 3.553, 2.831], [1.538, 0.888, 2.831], [3.077, 3.553, 2.831], [4.615, 0.888, 2.831], [0.009, 3.55, 4.732], [1.536, 0.896, 4.731], [3.072, 3.548, 4.732], [4.615, 0.888, 4.741], [1.542, 4.444, 5.379], [3.077, 1.772, 5.376], [-1.537, 4.441, 5.249], [-0.004, 1.778, 5.378], [3.03, 1.772, 7.243], [0.018, 1.814, 7.244], [1.561, 4.406, 7.245], [1.536, 2.665, 7.984], [3.262, 0.07, 8.069], [4.582, 2.461, 8.07], [5.995, 0.127, 8.071], [-1.539, 4.437, 8.531], [4.611, 0.887, 9.335], [-0.524, 2.626, 10.903], [2.598, 0.899, 10.904], [2.532, 4.466, 10.905], [3.591, 2.658, 12.305], [0.496, 0.887, 12.305], [0.51, 4.451, 12.306], [1.535, 2.664, 13.616], [-1.541, 4.439, 13.614], [4.612, 0.888, 13.646], [3.568, 2.692, 17.21], [0.492, 4.468, 17.211], [0.492, 0.916, 17.211], [-1.562, 4.47, 18.578], [4.592, 0.917, 18.577], [1.516, 2.695, 18.579], [2.544, 0.916, 19.946], [-0.533, 2.692, 19.946], [2.543, 4.469, 19.946]]}, "structure_relaxed_in_r2scan": {"lattice_angstrom": [[6.153, 0.0, 0.0], [-3.077, 5.329, 0.0], [-0.54, 0.861, 38.605]], "species": ["Y", "Y", "Y", "C", "C", "C", "Y", "Y", "Y", "C", "C", "C", "C", "Si", "Si", "Si", "Si", "C", "C", "C", "C", "Si", "Si", "Si", "Si", "C", "C", "C", "C", "Si", "Si", "Si", "Si", "C", "C", "C", "C", "Si", "Si", "Si", "Si", "C", "C", "C", "C", "Si", "Si", "Si", "Si", "C", "C", "C", "C", "Si", "Si", "Si", "Si", "C", "C", "C", "C", "Si", "Si", "Si", "Si", "C", "C", "C", "Si", "Si", "Si", "Si", "C", "C", "Y", "Y", "Y", "C", "C", "C", "Y", "Y", "Y", "Y", "Y", "Y", "C", "C", "C", "Y", "Y", "Y"], "cartesian_positions_angstrom": [[5.101, 0.028, -15.198], [2.037, 1.748, -15.198], [-0.997, 3.564, -15.198], [3.073, 3.556, -14.065], [-0.004, 1.78, -13.885], [-0.004, 5.332, -13.877], [1.105, 3.523, -12.461], [4.086, 1.869, -12.459], [-2.129, 5.277, -12.459], [3.076, 3.552, -10.479], [1.566, 0.932, -10.382], [4.64, 0.841, -10.384], [-0.052, 3.553, -10.382], [0.0, 1.776, -9.796], [1.537, 4.438, -9.762], [-1.539, 4.442, -9.763], [3.079, 1.776, -9.762], [0.0, 1.776, -7.865], [-1.552, 4.449, -7.862], [1.537, 4.424, -7.861], [3.091, 1.783, -7.862], [3.077, -0.0, -7.254], [-1.53, 2.668, -7.246], [1.538, 2.655, -7.246], [6.146, 0.005, -7.246], [-0.003, -0.0, -5.339], [4.617, 2.667, -5.339], [3.077, -0.0, -5.345], [1.54, 2.661, -5.339], [1.538, 4.439, -4.731], [3.078, 1.776, -4.731], [-1.539, 4.442, -4.731], [0.0, 1.776, -4.729], [1.538, 4.441, -2.831], [3.077, 1.776, -2.831], [-1.538, 4.441, -2.831], [0.0, 1.776, -2.831], [0.0, 3.553, -2.204], [1.538, 0.888, -2.204], [3.077, 3.553, -2.204], [4.615, 0.888, -2.204], [0.0, 3.553, -0.317], [1.538, 0.888, -0.317], [3.077, 3.553, -0.317], [4.615, 0.888, -0.317], [0.0, 0.0, 0.314], [4.615, 2.664, 0.314], [3.077, 0.0, 0.314], [1.538, 2.664, 0.314], [0.0, 0.0, 2.206], [4.615, 2.664, 2.206], [3.077, 0.0, 2.206], [1.538, 2.664, 2.206], [0.0, 3.553, 2.831], [1.538, 0.888, 2.831], [3.077, 3.553, 2.831], [4.615, 0.888, 2.831], [0.012, 3.549, 4.732], [1.537, 0.902, 4.732], [3.066, 3.547, 4.732], [4.615, 0.89, 4.737], [1.54, 4.445, 5.381], [3.077, 1.776, 5.38], [-1.538, 4.442, 5.19], [-0.003, 1.779, 5.38], [3.039, 1.788, 7.234], [0.024, 1.809, 7.234], [1.551, 4.41, 7.235], [1.538, 2.669, 8.015], [3.262, 0.088, 8.066], [4.594, 2.468, 8.065], [5.988, 0.124, 8.067], [-1.538, 4.445, 8.474], [4.613, 0.895, 9.326], [-0.528, 2.63, 10.927], [2.602, 0.901, 10.928], [2.533, 4.476, 10.928], [3.59, 2.669, 12.299], [0.507, 0.895, 12.298], [0.513, 4.453, 12.299], [1.535, 2.67, 13.629], [-1.542, 4.446, 13.622], [4.613, 0.894, 13.656], [3.566, 2.662, 17.17], [0.49, 4.436, 17.17], [0.49, 0.883, 17.17], [-1.561, 4.441, 18.53], [4.595, 0.887, 18.53], [1.518, 2.666, 18.53], [2.541, 0.885, 19.884], [-0.536, 2.662, 19.885], [2.541, 4.438, 19.892]]}}], "notes_on_the_results": {"notes": ["at electron barriers under 0.04 eV the Fermi level is inside r²SCAN's own conduction band, whose electrons may hold the barrier up", "the search could add or remove atoms at the chemical potentials given, as if from a reservoir, and the interface energy includes what that gained; had the two crystals been their only source, with pure elements left over, the same cells would give 1.22 J/m², or less if those elements reacted in turn"]}, "run_times": ["structure search with the learned potential PET-MAD (92 atoms): 407 s on 16 vCPUs (Intel Xeon).", "r²SCAN relaxation in our DFT code (92 atoms): 442 s on 16 vCPUs (Intel Xeon).", "r²SCAN single point in our DFT code (92 atoms): 136 s on 16 vCPUs (AMD EPYC)."]}